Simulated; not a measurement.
{"formula": "FrPbI2Br", "space_group": "P4/mmm", "property": "spin–orbit splittings at the band edges", "method": {"name": "r²SCAN with spin–orbit coupling", "program": "dft", "known_error": "In our tests on 11 semiconductors with no atom heavier than tellurium, r²SCAN's split-off energies were typically 5% under the measured ones (in Carrier and Wei, arXiv:cond-mat/0403409), while its gaps are usually too narrow, and its spin splittings have had only one test against measurement (Sakano et al., arXiv:1205.3005)."}, "notes": ["The bands, and so the gap, were made self-consistent with spin–orbit coupling, with no atom moved.", "The crystal has an inversion, which with time reversal keeps every level twofold, so no band's spins are split.", "The remaining notes are on the crystal's structure and ground state.", "Nearly all the compounds of Fr from which the hull is built are copies of like elements' compounds, so a missing competing phase is likelier than usual.", "Without spin–orbit coupling, the gap in r²SCAN+rVV10 of a compound of Pb, Bi or Po can be far wider than the real one, as it is in PbTe and Bi₂Te₃.", "With spin–orbit coupling a gap in r²SCAN+rVV10 is usually too narrow, so it needn't be nearer the real one than the gap without."], "values": {"r²SCAN_gap_without_the_coupling_eV": 1.64, "r²SCAN_gap_with_the_coupling_eV": 0.42, "valence_top_at": "A", "conduction_bottom_at": "A", "valence_spin_splitting_meV": 0, "valence_spin_splitting_coefficient_α_eV_Å": 0, "conduction_split_off_energy_eV": 1.64, "conduction_spin_splitting_meV": 0, "conduction_spin_splitting_coefficient_α_eV_Å": 0}, "structure": {"cell": {"a": 6.292, "c": 5.876}, "sites": [["Fr", "1a", 0, 0, 0], ["Pb", "1d", 0.5, 0.5, 0.5], ["I", "2e", 0, 0.5, 0.5], ["Br", "1c", 0.5, 0.5, 0]], "relaxed_in": "r²SCAN+rVV10", "starting_structure": "a guess, made by putting other elements into another crystal's structure, with its cell estimated from like compounds, by learned potentials and a fit to DFT's volumes"}, "ground_state": {"method": "r²SCAN+rVV10", "program": "dft", "energy_above_hull_meV_per_atom": 37, "magnetic_order": "none"}, "notes_on_the_results": {"notes": ["Without the coupling, the conduction edge at A has three levels within 223 meV. With it, the second pair of levels there lies 1.58 eV higher than the first, and the third 1.72 eV higher. That fits one threefold level which the crystal field has split, with a split-off energy of 1.64 eV, though the levels' orbitals weren't examined.", "Without the coupling, the valence edge isn't a threefold level that lies clear of the other bands, so it gets no split-off energy."]}, "run_times": {"this_property": ["r²SCAN single point, 2 runs (5 atoms): 7 s (36 k-points) and 15 s (180 k-points) on 4 vCPUs (Intel Xeon).", "r²SCAN single point with band energies, 2 runs (5 atoms, 36 k-points): 7 s (bands at 3 k-points) and 18 s (bands at 55 k-points) on 4 vCPUs (Intel Xeon).", "r²SCAN+SOC single point with band energies (5 atoms, 36 k-points, with a search for the band edges over many further k-points): 89 s on 16 vCPUs (Intel Xeon).", "Together these used 27 vCPU-minutes."]}}